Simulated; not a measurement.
{"formula": "Sc8CAs3S3", "space_group": "R-3m", "property": "plasma frequency and Fermi velocity", "method": {"name": "r²SCAN", "program": "The DFT code and BoltzTraP2 26.3.1", "known_error": "In our tests on 28 metals, its plasma frequencies missed the measured ones by 13% in the median and were mostly too high, most of all in the magnets Fe and FeSn, at 1.7 and 2.6 times the measured."}, "notes": ["BoltzTraP2 interpolated the bands from 580 irreducible k-points. The sums over the Fermi surface are at 300 K, without spin–orbit coupling. The plasma frequency is Drude's, unscreened. All electrons are taken to have one mean free path λ, which isn't calculated. Correlations that make electrons heavier are left out."], "values": {"plasma_frequency_eV": 2.91, "rms_fermi_velocity_1e5_m_per_s": 3.53, "resistivity_times_mean_free_path_1e-16_ohm_m2": 22.1, "lowest_plasma_frequency_eV": 2.71, "highest_plasma_frequency_eV": 3.01, "resistivity_times_mean_free_path_along_best_axis_1e-16_ohm_m2": 20.7, "resistivity_times_mean_free_path_along_worst_axis_1e-16_ohm_m2": 25.6}, "structure": {"cell": {"a": 7.421, "c": 18.419}, "sites": [["Sc", "6c", 0, 0, 0.2504], ["Sc", "18h", 0.1492, 0.8508, 0.0731], ["C", "3a", 0, 0, 0], ["As", "9d", 0.5, 0, 0.5], ["S", "9e", 0.5, 0, 0]], "relaxed_in": "r²SCAN", "starting_structure": "a calculated one from the Alexandria database"}, "ground_state": {"method": "r²SCAN", "program": "dft", "energy_above_hull_meV_per_atom": 70, "magnetic_order": "none"}, "notes_on_the_results": {"notes": ["The plasma frequency is 3.01 eV in the ab plane and 2.71 along c, with a root mean square of 2.91. On their own k-mesh, these sums have 0.51 states per eV and atom at the Fermi level.", "The resistivity times λ is 20.7 × 10⁻¹⁶ Ω m² in the ab plane and 25.6 along c, with a harmonic mean of 22.1."]}, "run_times": {"this_property": ["r²SCAN single point with band energies, 7 runs (15 atoms, 196 k-points): from 6 s (bands at 40 k-points) to 41 s (bands at 320 k-points) on 16 vCPUs, summing to 2.5 min.", "BoltzTraP2, band interpolation and Boltzmann transport, 4 runs (15 atoms, 5 bands): from 2 s (198 irreducible k-points) to 4 s (580 irreducible k-points) on 4 vCPUs (AMD EPYC), summing to 12 s.", "Together these used 40 vCPU-minutes."]}}